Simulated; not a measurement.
{"formula": "CsBeUN3", "space_group": "P2_1/m", "property": "Bader charges", "method": {"name": "r²SCAN, with Bader's analysis of the density", "program": "our DFT code", "known_error": "In our tests on over 100 crystals, our DFT code's and VASP's mean charges of an element differed by 0.01 e in the median, and by about 0.3 e at most, in perchlorates, where our DFT code's match a calculation with all the electrons."}, "notes": ["Sites are numbered by element in the order of the structure's list, and are given only where an element's atoms differ by 0.05 e or more.", "A Bader charge is not an oxidation state: in a salt it's usually smaller, and in an alloy it also counts how the atoms share the space.", "Our own script averages the atoms' charges, and gives any maximum of the density on a bond between two like atoms of a non-metal or metalloid to those atoms.", "The values leave out spin–orbit coupling.", "The remaining notes are on the crystal's structure and ground state.", "In our tests against measurement, r²SCAN bound U₂N₃ too strongly, by 0.12 to 0.15 eV per atom, though it had UN's formation energy right.", "The gap in r²SCAN is typically 20 to 30% too narrow, by our tests.", "With spin–orbit coupling a gap in r²SCAN is usually too narrow, so it needn't be nearer the real one than the gap without."], "structure": {"cell": {"a": 8.078, "b": 3.483, "c": 8.175, "beta": 114.52}, "sites": [["Cs", "2e", 0.2308, 0.25, 0.2737], ["Be", "2e", 0.9023, 0.25, 0.4343], ["U", "2e", 0.3397, 0.25, 0.8162], ["N", "2e", 0.059, 0.25, 0.6463], ["N", "2e", 0.6336, 0.25, 0.0026], ["N", "2e", 0.6691, 0.25, 0.3455]], "relaxed_in": "r²SCAN", "starting_structure": "a calculated one from the Alexandria database"}, "values": {"mean_charges_e": {"Cs": 0.8, "Be": 1.71, "U": 2.52, "N": -1.68}, "charges_of_unlike_sites_e": {"N1": -1.98, "N2": -1.4, "N3": -1.64}, "mean_basin_volumes_Å3": {"Cs": 35.2, "Be": 1.7, "U": 16.0, "N": 17.2}}, "ground_state": {"method": "r²SCAN", "program": "our DFT code", "energy_above_hull_meV_per_atom": 25, "magnetic_order": "none"}, "run_times": {"this_property": ["Our DFT code, r²SCAN single point with Bader charges (12 atoms, 180 k-points): 77 s on 4 vCPUs (Intel Xeon)."]}}